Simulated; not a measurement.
{"formula": "C3H8ON2", "space_group": "Fdd2", "property": "piezoelectric response", "method": {"name": "r²SCAN+rVV10, from the Berry phases and stresses of strained cells, the Born charges and the vibrations at Γ, at 0 K, with the response to a field in r²SCAN", "program": "dft", "known_error": "In our tests of r²SCAN on three crystals like wurtzite, d₃₃ was 2 to 20% from the measured one, and a soft crystal's coefficients, or those whose electrons' and atoms' parts largely cancel, can be much further off."}, "notes": ["The coefficients are the independent ones of one domain, in Voigt's notation, with x along a and y in the plane of a and b. e is for a held strain, and d for a free crystal.", "The remaining notes are on the crystal's structure and ground state.", "In a crystal of molecules, the gap in r²SCAN+rVV10 was typically 35 to 45% narrower than by G₀W₀ in our tests."], "caution": "Some of these results are doubtful; see the notes after them.", "structure": {"cell": {"a": 11.108, "b": 18.712, "c": 4.535}, "sites": [["C", "8a", 0, 0, 0], ["C", "16b", 0.0701, 0.1755, 0.2701], ["H", "16b", -0.0005, 0.1639, 0.4302], ["H", "16b", 0.0288, 0.2025, 0.0825], ["H", "16b", 0.0807, 0.4698, 0.8811], ["H", "16b", 0.1083, 0.1248, 0.1943], ["O", "8a", 0, 0, 0.7248], ["N", "16b", 0.0911, 0.4709, 0.6584]], "relaxed_in": "r²SCAN+rVV10", "starting_structure": "a measured one from the Crystallography Open Database"}, "values": {"largest_longitudinal_e_C_per_m2": null, "largest_longitudinal_d_pC_per_N": null, "largest_shear_d_pC_per_N": null, "size_of_hydrostatic_d_pC_per_N": null, "largest_longitudinal_g_mV_m_per_N": null, "largest_thickness_coupling_k2_percent": null, "largest_shear_thickness_coupling_k2_percent": null, "largest_clamped_film_e31f_C_per_m2": null, "largest_harvesting_figure_GPa": null, "e_C_per_m2": null, "d_pC_per_N": null}, "ground_state": {"method": "r²SCAN+rVV10", "program": "dft", "energy_above_hull_meV_per_atom": 96, "magnetic_order": "none"}, "notes_on_the_results": {"notes": ["No reliable coefficients were found. With the atoms free, the lowest eigenvalue of the elastic constants, which counts a shear's constant twice, is −1.4 GPa. That rests on the vibration at 31 cm⁻¹, a small error in which would change it greatly, so the calculation can't tell whether the crystal is mechanically stable. The lowest eigenvalue belongs to the strain ε₆, with x along a and y in the plane of a and b. What the strained cells gave in r²SCAN+rVV10 follows. Those numbers are for a cell that is held in this shape, and don't count as results. Elastic constants, with the atoms free and no field: C₁₁ = 14.2, C₁₂ = 10.8, C₁₃ = 6.1, C₂₂ = 15.9, C₂₃ = 3.9, C₃₃ = 57.0, C₄₄ = 0.0, C₅₅ = 1.1 and C₆₆ = −0.7 GPa. Piezoelectric stress coefficients, with x along a and y in the plane of a and b: e₁₅ = −0.06, e₂₄ = −0.04, e₃₁ = 0.02, e₃₂ = 0.01 and e₃₃ = −0.60 C/m².", "The lowest vibration at Γ, at 31 cm⁻¹, is too near zero to tell whether the crystal would distort.", "The remaining notes are on the crystal's structure and ground state.", "Its volume ends 8% smaller than in the measured structure from which it began. The calculation leaves out thermal and zero-point expansion.", "Another structure of this formula, one from the Materials Project in space group P2_1/c, made of separate C₃H₈ON₂ molecules whose atoms are bonded differently, lies 8 meV per atom below the crystal."]}, "run_times": {"this_property": ["r²SCAN+rVV10 finite-difference Γ-point phonons with their ground state (28 atoms, 48 k-points): 8.6 min on 16 vCPUs (AMD EPYC).", "r²SCAN DFPT permittivity and Born charges with their ground state (28 atoms, 48 k-points): 30 s on 16 vCPUs (AMD EPYC).", "r²SCAN+rVV10 single point with Berry-phase polarisation, 7 runs (28 atoms, 6×6×6 k-mesh): 20 to 82 s each on 16 vCPUs, summing to 4.6 min.", "Together these used 3.6 vCPU-hours."]}}